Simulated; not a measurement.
{"formula": "Pd2HfGa", "space_group": "Fm-3m", "property": "relaxed structure and ground state", "method": {"name": "rev-vdW-DF2", "program": "VASP 6.6.1", "in_general": "The crystal is relaxed with density functional theory in VASP, a plane-wave PAW code, using rev-vdW-DF2, a nonlocal van der Waals functional, with spin. DFT starts from a learned potential's guess (PET-MAD or PET-OMat) where that lies near the starting structure, and from the starting structure too where the guess goes far. A few collinear magnetic orders are tried wherever a moment survives, and the relaxation keeps the starting symmetry unless such an order lowers it. All this is at 0 K, for perfectly ordered crystals, without zero-point energy, spin–orbit coupling or a Hubbard U. VASP gives the energies, forces and stresses, and our own optimiser moves the atoms and the cell, with the stress corrected for the finite cutoff."}, "values": {"volume_Å3_per_atom": 16.27, "density_g_per_cm3": 11.76, "formation_energy_eV_per_atom": -0.727, "band_gap_eV": 0.0, "magnetic_order": "none"}, "structure": {"cell": {"a": 6.386}, "sites": [["Pd", "8c", 0.25, 0.25, 0.25], ["Hf", "4a", 0, 0, 0], ["Ga", "4b", 0.5, 0.5, 0.5]], "relaxed_in": "rev-vdW-DF2", "starting_structure": "a calculated one from the Alexandria database", "before_relaxation": {"space_group": "Fm-3m", "cell": {"a": 6.421}, "sites": [["Pd", "8c", 0.25, 0.25, 0.25], ["Hf", "4a", 0, 0, 0], ["Ga", "4b", 0.5, 0.5, 0.5]]}}, "notes_on_the_results": {"notes": ["Relaxed Pd₂HfGa: space group Fm-3m, 4 atoms in the primitive cell, 16.27 Å³ per atom, 11.76 g/cm³", "Neighbours: Pd has 4 Hf at 2.77 Å, 4 Ga at 2.77 Å and 6 Pd at 3.19 Å. Hf has 8 Pd at 2.77 Å and 6 Ga at 3.19 Å. Ga has 8 Pd at 2.77 Å and 6 Hf at 3.19 Å.", "Formation energy: −0.727 eV per atom, from fcc Pd (space group Fm-3m, ferromagnetic in rev-vdW-DF2, unlike the real metal), hcp Hf (space group P6_3/mmc) and α-Ga (space group Cmce).", "Magnetism: no moments. No lower state came from starting with parallel spins.", "Band gap (rev-vdW-DF2): none, so it is a metal. The density of states at the Fermi level, averaged over about 0.1 eV, is 0.58 per eV per atom."]}, "run_times": {"this_calculation": ["The learned potential PET-MAD, first guess at the structure, which DFT may not use (4 atoms): 13 s on 4 vCPUs (Intel Xeon).", "VASP, rev-vdW-DF2 single point, 3 runs (4 atoms, light settings): from 17 s (4×4×4 k-mesh, spin-polarised) to 26 s (7×7×7 k-mesh, spin-polarised) on 16 vCPUs, summing to 61 s.", "The learned potential PET-OMat, finite-difference Hessian to precondition DFT's relaxation, 2 runs (4 atoms): 9 s each on 4 vCPUs (Intel Xeon).", "VASP, rev-vdW-DF2 relaxation, 2 runs (4 atoms, 3 steps): 60 s (7×7×7 k-mesh) and 2.7 min (12×12×12 k-mesh) on 16 vCPUs (Intel Xeon).", "VASP, rev-vdW-DF2 single point with band energies (4 atoms, 9×9×9 k-mesh, bands at 72 k-points): 46 s on 16 vCPUs (Intel Xeon).", "Together these used 90 vCPU-minutes."]}}